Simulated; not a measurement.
{"property": "migration barrier of a dopant or an impurity", "host": "Ge", "host_structure": "diamond-cubic", "guest": "He", "defect": "interstitial He", "charge": 0, "unpaired_electrons": 0, "choice_of_charge": "Only this charge was tried. It needn't be the stable one at a given Fermi level.", "definition": "The highest point of the lowest path that was found on which the guest can travel without end in at least one direction, counted from the defect's lowest form (a form is a relaxed local minimum), at a fixed charge and spin. As for diffusion in equilibrium, the path needn't pass through that form, though a guest that starts there has to get out of it first. The guest may take a host atom's site while that atom stays beside it (within 3.3 Å for the lowest form, unless the path has a lower one, and about 4.7 Å on the way, or 0.3 Å more in the larger cell). It leaves out the energy to form the defect, and any trapping at others.", "method": "Plane-wave PAW DFT in our DFT code, on the host's r²SCAN lattice, with the supercell fixed and all atoms free. Forms were relaxed from many starts and joined by climbing-image elastic bands, in r²SCAN at 420 eV, in 64 sites with 2×2×2 k-points. The search then went on from its low forms and hops in 216 sites with one mean-value k-point. In all it took 30 relaxations and 9 bands in r²SCAN. r²SCAN's barrier is from single points on the deciding structures, at 520 eV with 2×2×2 k-points. HSE06's adds to each of those the change from r²SCAN to HSE06 in the 64-site cell, where both relaxed the forms and the bands. HSE06 had no search of its own. The barrier has no spin polarisation. Single points at 420 eV, with the searches' k-points, then tested the lowest form and the highest saddle against r²SCAN's triplet and, if that lay under 2.5 eV above, against a start with opposite spins. Warnings about magnetism can come from those. There is no zero-point, thermal, spin–orbit or added dispersion term.", "known_errors": "Against measured barriers of interstitials, r²SCAN missed 13 in covalent semiconductors, mostly silicon, by 0.11 eV on average (at worst 0.75 too low); 5 of H, Li and He in TiO₂, SnO₂ and In₂O₃ by 0.42 eV on average (at worst 1.15 too low); and 10 loosely measured ones, most in nitrides, by 0.43 eV on average (at worst 1.15 too low). HSE06 did about as well. None was of a halogen or in HfO₂, ZrO₂ or Al₂O₃, and a measured barrier can include trapping or be along a harder direction. The search can miss a lower form or path. A second one, with other random starts and twice the effort, moved 3 of 97 barriers by over 0.1 eV. VASP, on the same structures, came within 0.02 eV of 18 r²SCAN barriers of closed-shell defects in hosts with a gap, on average, and 0.11 at worst.", "migration_barrier_eV": {"r2SCAN": 0.62, "HSE06": 0.6}, "r2SCAN_barrier_is_for_travel": "in all three dimensions", "directions": {"about": "These are r²SCAN's as relaxed, and those by extent count from form A. Directions and planes are in the conventional cell, and stand for their equivalents, which together may span more dimensions than one path does. All but the lowest had a lighter search, and so are upper bounds.", "r2SCAN_barriers_by_extent_of_travel_eV": {"in all three dimensions": 0.63}}, "path": {"about": "Structures and energies here are r²SCAN's as relaxed, before the final single points, and energies count from form A. A letter stands for all of a form's copies by symmetry, and a hop may be taken either way. Up to five of the lowest forms are listed, with those on the path. Other atoms than those named may lie well off their sites.", "forms": {"A": {"r2SCAN_energy_eV": 0.0, "is": "He between the sites. Nearest to the guest are 4 Ge at 2.50 to 2.51 Å and 6 Ge at 2.84 to 2.85 Å."}}, "hops": [{"hop": 1, "between": ["A", "A"], "largest_moves": "He by 2.5 Å", "r2SCAN_energies_along_it_eV": [0.0, 0.31, 0.63, 0.48, 0.13, 0.0], "is_the_highest": true}], "a_sequence_of_hops_that_repeats": [1], "at_the_highest_saddle": "Nearest to the guest are 6 Ge at 2.43 Å."}, "r2SCAN_as_relaxed_by_sites_in_the_supercell_eV": {"64": 0.62, "216": 0.62, "64, for the larger cell's form and saddle": 0.62}, "structures": {"about": "The cells are the host's r²SCAN ones. The atoms are those within 4.5 Å of the guest, in Å from it, as r²SCAN relaxed them. The saddle needn't lie beside the lowest form.", "space_group": "Fd-3m (227)", "conventional_cell_ang": [[5.675, 0.0, 0.0], [0.0, 5.675, 0.0], [0.0, 0.0, 5.675]], "supercell_ang": [[0.0, -17.025, 0.0], [-17.025, 0.0, 0.0], [0.0, 0.0, -17.025]], "lowest_form": ["He 0.00 0.00 0.00", "Ge 1.44 -1.45 -1.45", "Ge 1.45 1.45 1.45", "Ge -1.45 -1.45 1.45", "Ge -1.45 1.45 -1.45", "Ge 2.84 0.00 0.00", "Ge -0.01 -2.85 0.00", "Ge 0.00 0.00 2.85", "Ge 0.00 0.00 -2.85", "Ge 0.00 2.85 0.00", "Ge -2.85 0.00 0.00"], "highest_saddle": ["He 0.00 0.00 0.00", "Ge -0.75 -2.18 0.76", "Ge 0.75 2.18 -0.75", "Ge -2.18 -0.75 -0.75", "Ge 2.18 0.75 0.76", "Ge -0.75 0.75 -2.18", "Ge 0.75 -0.75 2.18", "Ge 2.11 -2.11 -2.11", "Ge -2.11 2.11 2.11", "Ge 3.55 -0.69 -0.69", "Ge 0.69 -3.55 -0.69", "Ge -3.55 0.69 0.69", "Ge -0.69 3.55 0.69", "Ge 0.69 -0.69 -3.55", "Ge -0.69 0.69 3.55"]}, "warnings_in_any_run_including_those_set_aside": {"cutoff_below_recommended": "The cutoff of 420 eV is below the recommended 700 eV.", "lost_moment": "An atom or the cell lost its initial magnetic moment."}, "run_times": ["a first look at one charge, with several r²SCAN relaxations side by side, in our DFT code (65 atoms): 418 s on 16 vCPUs (AMD EPYC).", "a stretch of the search, which is many r²SCAN relaxations and elastic bands, in our DFT code (65 atoms): 2,768 s on 16 vCPUs (AMD EPYC).", "r²SCAN single point, in our DFT code, 2 runs (65 atoms): 77 to 92 s each on 16 vCPUs (AMD EPYC).", "a stretch of the search, which is many r²SCAN relaxations and elastic bands, in our DFT code (217 atoms): 1,551 s on 32 vCPUs (AMD EPYC).", "r²SCAN single point, at the higher cutoff and on the finer mesh, in our DFT code, 2 runs (217 atoms): 501 to 502 s each on 16 vCPUs (AMD EPYC).", "relaxations in r²SCAN and then in HSE06, in our DFT code (65 atoms): 786 s on 16 vCPUs (AMD EPYC).", "elastic bands in r²SCAN and then in HSE06, with their ends' relaxations, in our DFT code (65 atoms): 1,588 s on 16 vCPUs (AMD EPYC).", "HSE06 single point, in our DFT code (65 atoms): 773 s on 16 vCPUs (AMD EPYC).", "r²SCAN single points that test a closed shell against spin-polarised states, in our DFT code (217 atoms): 652 s on 32 vCPUs (AMD EPYC).", "r²SCAN and HSE06 single points that test a closed shell against spin-polarised states, in our DFT code, 2 runs (65 atoms): 2,700 to 4,544 s each on 16 vCPUs (AMD EPYC)."]}